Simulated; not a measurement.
{"title": "A matched pair for the selective deposition of Mo: MoCl₅, with SiMe₂(C₂H₄CF₃)(NMe₂) as the inhibitor, on TiN(100) and on Al₂O₃", "precursor": "MoCl₅ [molybdenum pentachloride]", "inhibitor": "SiMe₂(C₂H₄CF₃)(NMe₂) [(dimethylamino)dimethyl(3,3,3-trifluoropropyl)silane]", "series": ["Selective deposition: MoCl₅ [molybdenum pentachloride], after each inhibitor, on two surfaces. The first is bare TiN(100), and the second is amorphous Al₂O₃ with 7.2 OH per nm²"], "method": "Plane-wave PAW DFT, on periodic slabs. Learned potentials quenched any glass and proposed the poses and paths, and r²SCAN+rVV10 refined the lowest, so it gives the structures, bond lengths and charges. The other functionals' energies are single points on those structures, with hybrids only where the slab has a gap. A lower pose or path may exist, and only a few sorts of first reaction were searched. On a layer those were up to three sorts at what is left of the surface, and one attack on the inhibitor.", "known_errors": "Such calculations failed our test of whether they predict a measured selectivity. A kinetic rule, which we fixed beforehand, turned their energies into a call of growth on one surface, on the other, or with no selectivity. It was right for 22 of 50 published cases (44%), where always saying “no selectivity” is right for 25. Of the 25 selective cases it got 6 and had 3 backwards, and it called 9 of the other 25 selective. Where all the functionals agreed it was right for 19 of 38. On 24 further cases it got 11, as does that same guess. This tests the slabs, the energies and that rule together, and says nothing of any one energy's accuracy. The simpler comparisons of rates that are given here weren't tested themselves, and neither they nor the methods' agreement should be read as a forecast of whether or where a film grows. Each surface is one small, ideal patch, which is taken to stay as it is. A rate is that of the most reactive site that was found, however scarce, so a face with few such sites can seem as reactive as one with many. Steps, grain boundaries, dirt, later reactions, the precursor's decomposition in the gas and the growth of nuclei are left out, so a ratio of first steps' rates isn't a film's selectivity. This method's transition states missed our check against measurements: r²SCAN+rVV10 put 18 of 19, mostly of small molecules on silicon and metals, lower against the gas than experiments do, and was off by 0.38 eV on average (76% of their mean size, or 3.7 decades in a rate at 250 °C), and rev-vdW-DF2 by 0.30 eV (59%). A second check judged r²SCAN+rVV10's mean errors by pass marks that we fixed beforehand. Its measurements are mostly of small molecules, and its desorptions mostly of weakly bound ones, near 200 K. The 55 free-energy barriers to desorption from metals were 22% off, mostly too high, which passes, but is no better than guessing one value for all (rev-vdW-DF2 was 30% off, mostly too low, and misses). Without Au and Ag r²SCAN+rVV10's error is 32%, which would miss. The 31 on bare oxides and graphite were 18% off, which passes (rev-vdW-DF2 was 29% off, and misses). The 20 prefactors of desorption were 1.5 decades off, mostly too high, which only just passes, but is no better than guessing one value for all. The 16 free-energy barriers to a first reaction on metals were 26% off, mostly too low, which misses (rev-vdW-DF2 was 26% off, mostly too low, and misses). The 14 free-energy barriers to a layer's decomposition on metals were 51% off, mostly too high, which misses, and is no better than guessing one value for all (rev-vdW-DF2 was 50% off, and misses). The worst was four times too high, in a perfect layer that left its fragments no free site, and 3 more layers gave no value. The 10 chances that a precursor reacts at a collision were 4.2 decades off, too high in 8, which misses, and is no better than guessing one value for all (rev-vdW-DF2 was 4.0 decades off, too high in 8, and misses). About half of those references are our estimates from the dose that saturates a face, whereas the calculation is for its best site. The 12 chances that H₂ or CH₄ reacts at a collision with a metal were 1.6 decades off, too high in 12, which passes (rev-vdW-DF2 was 1.0 decades off, too high in 10, and passes). The 43 full layers' densities were 27% off, which misses. On metals the outcome was right for 42 of 43 molecules that react on heating, and 18 of 27 that leave whole, which misses. Another 5 of its slowest cases hadn't ended. No rate was checked for a precursor of Mo, Ru or Hf, on a native oxide, or for any precursor on a layer. The Al₂O₃ slab isn't in its lowest form. The values here count from the slab as it was prepared, unless they say otherwise.", "definitions": "Energies are electronic ones, in eV, with no zero-point term. A binding energy, a top and a reaction energy count from the surface and the molecule apart, and are negative where they lie lower. A reaction's top is its highest saddle, or what stands in for one, and its products may lie higher still. Its barrier is that top above the whole molecule's bound state, as it's given. No barrier was searched between that state and the gas or a path's start, so the desorption barrier is taken as the binding's size. A reaction's values are those of the site where its path was followed, and its product may lie lower at another. A table of the fastest reaction's rates takes each method's own fastest at each temperature. But on a layer each reaction's way in from the gas was followed too, and gives the top where it's the harder step. A layer's loss counts from the intact layer, with any co-reactant apart. It's that of one of the better-held molecules, so a weaker one may go sooner, and the last ones later. A method that has no value for it is given r²SCAN+rVV10's in the fates. Those and the uptakes are a freshly dosed layer's, before any co-reactant. A star marks what is bound to the surface, and ·H a molecule or ligand that has taken up a hydrogen.", "rates": {"about": "Rates are by transition-state theory, from each named method's energies on r²SCAN+rVV10's structures, with a value for each temperature. The spread is the range of the methods' logarithms. rev-vdW-DF2 and optB88-vdW are close kin, so their agreement shows little. Gases are ideal, with their translation, rigid rotation, symmetry number and spin. Calculated vibrations are r²SCAN+rVV10's harmonic ones, of the whole molecule and of the surface's light atoms that it engages. A small imaginary one counts as real, and any under 50 cm⁻¹ is raised to that. Vibrations from the clean face are r²SCAN+rVV10's harmonic ones for the same sort of state without the inhibitor, so they leave out any entropy that crowding takes. Estimated vibrations come from a rule of ours, which turns a gas's rigid motions into soft vibrations and is fitted to calculated ones, so their prefactors are only typical ones. On 919 calculated states, most of them outside that fit, it misses the free energy's thermal part by 12% on average (about 13-fold in a rate at 280 °C), and by far more with bulky ligands, so it's shifted to match a like calculated state where there is one. Every site is taken to cover 0.2 nm², to match the calculated one, to ignore its neighbours and to trap each molecule that strikes it while it's empty. Desorption follows from that by detailed balance. “At once” marks a constant over kT/h, about 10¹³ s⁻¹, where this theory fails and no spread is given. A reaction's rate is how fast an unreacted site is converted for good, if that were its only reaction. A product can fall back until its by-product leaves, or until a further step uses it up, which is assumed to take a second. Only the time that a site spends unreacted is counted, so a rate can exceed that step's. A layer's group that leaves as a molecule counts as lost only once it's in the gas. An H atom that splits off an arriving molecule on a metal is assumed not to return. The rate includes the wait for a molecule, so it can't exceed the collisions, and methods that all reach that limit may still differ on the barrier. Tunnelling, other conformers and a weakly bound molecule's free gliding are left out, so the spread isn't the whole error. These are single steps on an ideal face, and not rates of growth.", "celsius": [250, 400, 550], "pressures_Pa": {"precursor": 10, "inhibitor": 100}}, "surfaces": {"TiN(100)": {"is": "bare TiN(100)", "work_function_eV": {"r²SCAN+rVV10": 2.79}}, "Al₂O₃": {"is": "amorphous Al₂O₃ with 7.2 OH per nm²", "note": "This is one patch of 1.1 nm² of one glass, whose sites differ from each other and from other patches'.", "its_form_here": "These are the values of another form of the surface, 0.15 eV below the prepared one in r²SCAN+rVV10, to which it relaxed once a molecule was taken off.", "slab's_band_edges_from_the_vacuum_eV": {"r²SCAN+rVV10": {"highest_filled": -6.02, "lowest_empty": -1.62}, "HSE06-D3(BJ)": {"highest_filled": -6.81, "lowest_empty": -1.44}}}}, "precursor_on_the_clean_surfaces": {"TiN(100)": {"cell": "1.16 nm², 104 atoms before the gas, 3×3 k-points and 510 eV", "whole_molecule": {"held_by": "4 bonds between its Cl and the face's Ti and 1 bond between its Mo and the face's N", "shortest_distances_Å": {"its Cl to the face's Ti": 2.42, "its Mo to the face's N": 2.23}, "its_most_stretched_bond": "Mo–Cl, by 10%", "bader_charge_of_the_bound_molecule_e": -1.43, "binding_energy_eV": {"r²SCAN+rVV10": -6.57, "rev-vdW-DF2": -5.69, "optB88-vdW": -5.89, "spread": "0.88 eV (13%)"}, "vibrations": "calculated", "desorption": {"log10_prefactor_per_second_at_400_C": 18.9, "log10_rate_constant_per_second": {"r²SCAN+rVV10": [-43.1, -29.3, -20.5], "rev-vdW-DF2": [-34.6, -22.7, -15.1], "optB88-vdW": [-36.6, -24.2, -16.4], "spread": [8.5, 6.6, 5.4]}}}, "fastest_reaction_by_r²SCAN+rVV10_at_400_C": {"equation": "MoCl₅ → MoCl₄* + Cl*", "doubts": ["Some of these results are doubtful; see the notes after them."], "sort": "scission of its Mo–Cl bond", "lengths_at_its_top_Å": {"Mo–Cl, parting": 3.46}, "bader_charge_of_the_gas's_atoms_at_its_end_e": -1.78, "top_eV": {"r²SCAN+rVV10": -5.63, "rev-vdW-DF2": -4.83, "optB88-vdW": -5.07, "spread": "0.80 eV (14%)"}, "reaction_energy_eV": {"r²SCAN+rVV10": -6.79, "rev-vdW-DF2": -5.97, "optB88-vdW": -6.19, "spread": "0.82 eV (12%)"}, "vibrations": "calculated", "log10_prefactor_per_second_at_400_C": 12.8, "notes_on_the_results": {"doubts": ["By r²SCAN+rVV10 at 400 °C its product mostly falls back, so its rate rests on the assumed further step, and would be higher if that is quicker."]}}}}, "inhibitor_on_the_clean_surfaces": {"TiN(100)": {"cell": "1.16 nm², 104 atoms before the gas, 3×3 k-points and 570 eV", "whole_molecule": {"held_by": "1 bond between its N and the face's Ti", "shortest_distances_Å": {"its N to the face's Ti": 2.56}, "its_most_stretched_bond": "Si–N, by 3%", "bader_charge_of_the_bound_molecule_e": -0.12, "binding_energy_eV": {"r²SCAN+rVV10": -1.4, "rev-vdW-DF2": -1.1, "optB88-vdW": -1.37, "spread": "0.30 eV (21%)"}, "vibrations": "calculated", "desorption": {"log10_prefactor_per_second_at_400_C": 20.0, "log10_rate_constant_per_second": {"r²SCAN+rVV10": [7.6, 10.4, 12.1], "rev-vdW-DF2": [10.5, 12.6, "at once"], "optB88-vdW": [7.9, 10.6, 12.3], "spread": [2.9, 2.2, null]}}}, "fastest_reaction_by_r²SCAN+rVV10_at_400_C": {"equation": "SiMe₂(C₂H₄CF₃)(NMe₂) → C₇H₁₅F₃NSi* + H*, by C–H scission, on the face's metal atoms", "doubts": ["Some of these results are doubtful; see the notes after them."], "sort": "scission of one of its C–H bonds on the face's metal atoms", "lengths_at_its_top_Å": {"C–H, parting": 1.67}, "bader_charge_of_the_gas's_atoms_at_its_end_e": -1.16, "barrier_eV": {"r²SCAN+rVV10": 1.51, "rev-vdW-DF2": 1.53, "optB88-vdW": 1.54, "spread": "0.03 eV (2%)"}, "top_eV": {"r²SCAN+rVV10": 0.1, "rev-vdW-DF2": 0.43, "optB88-vdW": 0.16, "spread": "0.33 eV (330%)"}, "reaction_energy_eV": {"r²SCAN+rVV10": -1.26, "rev-vdW-DF2": -0.7, "optB88-vdW": -1.07, "spread": "0.56 eV (44%)"}, "vibrations": "calculated", "log10_prefactor_per_second_at_400_C": 12.3, "notes_on_the_results": {"doubts": ["By r²SCAN+rVV10 at 400 °C its H could return within a second, so its rate holds only if that H is carried off."]}}, "log10_rate_of_the_fastest_reaction_per_site_per_second": {"r²SCAN+rVV10": [-3.1, -3.0], "rev-vdW-DF2": [-6.3, -5.5, -5.0], "optB88-vdW": [-3.8, -3.5, -3.4]}, "other_reactions": [{"equation": "SiMe₂(C₂H₄CF₃)(NMe₂) → C₇H₁₅F₃NSi* + H*, by C–H scission, with the H going to the face's N", "doubts": ["Some of these results are doubtful; see the notes after them."], "r²SCAN+rVV10": {"top_eV": -0.36, "reaction_energy_eV": -0.61}, "notes_on_the_results": {"doubts": ["At 400 °C its product mostly falls back.", "On its path the molecule comes near its periodic image, so the values include that contact.", "Its reaction energy is that of a lower form of the product, to which no way was calculated."]}}, {"equation": "SiMe₂(C₂H₄CF₃)(NMe₂) → SiMe₂(C₂H₄CF₃)* + NMe₂* (one of its paths)", "r²SCAN+rVV10": {"top_eV": -0.19, "reaction_energy_eV": -0.68}, "notes_on_the_results": {"doubts": ["At 400 °C its product mostly falls back."]}}, {"equation": "SiMe₂(C₂H₄CF₃)(NMe₂) → SiMe₂(C₂H₄CF₃)* + NMe₂* (one of its paths)", "doubts": ["Some of these results are doubtful; see the notes after them."], "r²SCAN+rVV10": {"top_eV": 0.12, "reaction_energy_eV": -0.84}, "notes_on_the_results": {"doubts": ["At 400 °C its product mostly falls back.", "On its path the molecule comes near its periodic image, so the values include that contact."]}}]}, "Al₂O₃": {"cell": "1.11 nm², 111 atoms before the gas, 1×1 k-points and 570 eV", "whole_molecule": {"held_by": "1 bond between its N and the face's Al", "shortest_distances_Å": {"its N to the face's Al": 2.13}, "its_most_stretched_bond": "Si–N, by 6%", "bader_charge_of_the_bound_molecule_e": 0.0, "binding_energy_eV": {"r²SCAN+rVV10": -1.45, "rev-vdW-DF2": -1.22, "optB88-vdW": -1.58, "HSE06-D3(BJ)": -1.34, "ωB97M-V": -1.59, "spread": "0.37 eV (26%)"}, "vibrations": "calculated", "desorption": {"log10_prefactor_per_second_at_400_C": 20.8, "log10_rate_constant_per_second": {"r²SCAN+rVV10": [8.6, 11.3, 13.0], "rev-vdW-DF2": [10.7, 13.0, "at once"], "optB88-vdW": [7.3, 10.3, 12.2], "HSE06-D3(BJ)": [9.6, 12.1, "at once"], "ωB97M-V": [7.2, 10.3, 12.2], "spread": [3.5, 2.7, null]}}}, "fastest_reaction_by_r²SCAN+rVV10_at_400_C": {"equation": "O–H* + SiMe₂(C₂H₄CF₃)(NMe₂) → O–SiMe₂(C₂H₄CF₃)* + HNMe₂", "doubts": ["Some of these results are doubtful; see the notes after them."], "sort": "exchange of its NMe₂ with the face's O–H", "lengths_at_its_top_Å": {"O–H, parting": 2.3, "H–N, forming": 1.04, "Si–O, forming": 2.35}, "barrier_eV": {"r²SCAN+rVV10": 0.78, "rev-vdW-DF2": 0.75, "optB88-vdW": 0.78, "HSE06-D3(BJ)": 0.81, "ωB97M-V": 0.87, "spread": "0.12 eV (15%)"}, "top_eV": {"r²SCAN+rVV10": -0.66, "rev-vdW-DF2": -0.47, "optB88-vdW": -0.79, "HSE06-D3(BJ)": -0.54, "ωB97M-V": -0.72, "spread": "0.32 eV (48%)"}, "reaction_energy_with_the_by_product_in_the_gas_eV": {"r²SCAN+rVV10": -1.28, "rev-vdW-DF2": -1.09, "optB88-vdW": -1.33, "HSE06-D3(BJ)": -1.23, "ωB97M-V": -1.32, "spread": "0.24 eV (19%)"}, "desorption_barrier_of_the_by_product_eV": {"r²SCAN+rVV10": 0.82, "rev-vdW-DF2": 0.8, "optB88-vdW": 0.93, "HSE06-D3(BJ)": 0.84, "ωB97M-V": 0.79, "spread": "0.14 eV (17%)"}, "vibrations": "calculated", "log10_prefactor_per_second_at_400_C": 11.4, "notes_on_the_results": {"doubts": ["A stretch of its way has no located saddle, and a higher one may lie there.", "One of its bonds parts where no saddle was located, so its saddle is that of another stage."]}}, "log10_rate_of_the_fastest_reaction_per_site_per_second": {"r²SCAN+rVV10": [0.4, -0.7, -1.4], "rev-vdW-DF2": [-1.5, -2.2, -2.6], "optB88-vdW": [1.6, 0.3, -0.6], "HSE06-D3(BJ)": [-0.9, -1.7, -2.2], "ωB97M-V": [0.9, -0.3, -1.0], "spread": [3.1, 2.5, 2.0]}, "other_reactions": [{"equation": "SiMe₂(C₂H₄CF₃)(NMe₂) → SiMe₂(C₂H₄CF₃)* + NMe₂*", "doubts": ["Some of these results are doubtful; see the notes after them."], "r²SCAN+rVV10": {"top_eV": 0.08, "reaction_energy_eV": 0.0}, "notes_on_the_results": {"doubts": ["At 400 °C its product mostly falls back.", "On its path the molecule comes near its periodic image, so the values include that contact."]}}]}}, "inhibitor_layers": {"TiN(100)": {"form": "a layer of SiC₇H₁₅NF₃ from SiMe₂(C₂H₄CF₃)(NMe₂), held by C–Ti and N–Ti bonds (SiMe₂(C₂H₄CF₃)(NMe₂) → SiC₇H₁₅NF₃* + ½ H₂)", "molecules_in_the_cell": 3, "molecules_per_nm2": 1.7, "height_Å": 5.8, "bonds_to_the_face": {"C–Ti": {"for_each_molecule": 1.0, "mean_Å": 2.21}, "N–Ti": {"for_each_molecule": 1.0, "mean_Å": 2.44}}, "share_of_the_face_hidden_from_above": 0.88, "widest_opening_from_above_Å": 2.9, "widest_opening_with_one_missing_Å": 5.2, "energy_of_adding_the_first_eV": {"r²SCAN+rVV10": -1.19, "rev-vdW-DF2": -0.78, "optB88-vdW": -1.08, "spread": "0.41 eV (34%)"}, "notes_on_the_results": {"doubts": ["By r²SCAN+rVV10 this form wouldn't be taken up in 100 s at 100 Pa and then stay for a second, between 100 and 300 °C, so the layer may not form."]}}, "Al₂O₃": {"height_Å": 3.9, "bonds_to_the_face": {"Si–O": {"for_each_molecule": 1.0, "mean_Å": 1.61}, "F–Al": {"for_each_molecule": 0.5, "mean_Å": 2.29}}, "share_of_the_face_hidden_from_above": 0.83, "widest_opening_with_one_missing_Å": 6.3, "face's_protons_left_in_the_cell": {"O–H": 6}, "energy_of_adding_the_first_eV": {"r²SCAN+rVV10": -1.4, "rev-vdW-DF2": -1.26, "optB88-vdW": -1.48, "HSE06-D3(BJ)": -1.44, "ωB97M-V": -1.42, "spread": "0.22 eV (16%)"}, "loss_by_heat": {"equation": "C₅H₁₀F₃OSi* + H* → C₅H₁₁F₃OSi", "top_eV": {"r²SCAN+rVV10": 1.31, "rev-vdW-DF2": 1.22, "optB88-vdW": 1.29, "HSE06-D3(BJ)": 1.31, "ωB97M-V": 1.4, "spread": "0.18 eV (14%)"}, "note": "In r²SCAN+rVV10 its top is crossed far faster than this, and the rate is set by the escape of what leaves.", "reaction_energy_with_the_by_product_adsorbed_eV": {"r²SCAN+rVV10": 1.27, "rev-vdW-DF2": 1.2, "optB88-vdW": 1.24, "HSE06-D3(BJ)": 1.26, "ωB97M-V": 1.27, "spread": "0.07 eV (6%)"}, "reaction_energy_with_the_by_product_in_the_gas_eV": {"r²SCAN+rVV10": 2.58, "rev-vdW-DF2": 2.45, "optB88-vdW": 2.81, "HSE06-D3(BJ)": 2.5, "ωB97M-V": 2.64, "spread": "0.36 eV (14%)"}, "vibrations": "calculated", "log10_rate_per_molecule_per_second": {"r²SCAN+rVV10": [-4.5, 0.8, 4.0], "rev-vdW-DF2": [-3.3, 1.7, 4.8], "optB88-vdW": [-6.8, -1.0, 2.6], "HSE06-D3(BJ)": [-3.7, 1.4, 4.4], "ωB97M-V": [-5.1, 0.3, 3.6], "spread": [3.5, 2.7, 2.2]}}}}, "precursor_on_a_full_layer": {"TiN(100)": "It wasn't calculated, since this layer isn't shown to stay at any of these temperatures, by any of the methods.", "Al₂O₃": {"note": "These take the layer as given, though r²SCAN+rVV10 doesn't show it to stay at 400 or 550 °C.", "cell": "1.11 nm², with 147 atoms in the slab and its layer, 1×1 k-points and a cutoff of 570 eV", "whole_molecule": {"held_by": "bonding of its Mo to the face's O and hydrogen bonding of its Cl to the face's H", "shortest_distances_Å": {"its Cl to the face's H": 2.25, "its Mo to the face's O": 2.16}, "height_of_its_Mo_above_the_undisturbed_layer's_highest_heavy_atom_Å": -1.7, "bader_charge_of_the_bound_molecule_e": -0.16, "binding_energy_eV": {"r²SCAN+rVV10": -0.85, "rev-vdW-DF2": -0.54, "optB88-vdW": -0.87, "HSE06-D3(BJ)": -0.89, "spread": "0.35 eV (41%)"}, "vibrations": "estimated", "desorption": {"log10_rate_constant_per_second": {"r²SCAN+rVV10": [11.5, "at once", "at once"], "rev-vdW-DF2": ["at once", "at once", "at once"], "optB88-vdW": [11.3, "at once", "at once"], "HSE06-D3(BJ)": [11.2, 13.1, "at once"]}}}, "fastest_reaction_by_r²SCAN+rVV10_at_400_C": {"equation": "MoCl₅ → MoCl₄* + Cl*", "doubts": ["Some of these results are doubtful; see the notes after them."], "sort": "scission of its Mo–Cl bond", "lengths_at_its_top_Å": {"Mo–Cl, parting": 2.51, "Mo–O, forming": 1.94, "Cl–Al, forming": 2.38}, "barrier_eV": {"r²SCAN+rVV10": 0.83, "rev-vdW-DF2": 0.87, "optB88-vdW": 0.88, "HSE06-D3(BJ)": 0.91, "spread": "0.08 eV (10%)"}, "top_eV": {"r²SCAN+rVV10": -0.02, "rev-vdW-DF2": 0.33, "optB88-vdW": 0.01, "HSE06-D3(BJ)": 0.03, "spread": "0.35 eV"}, "reaction_energy_eV": {"r²SCAN+rVV10": -1.62, "rev-vdW-DF2": -1.28, "optB88-vdW": -1.56, "HSE06-D3(BJ)": -1.76, "spread": "0.48 eV (30%)"}, "vibrations": "calculated and from the clean face and estimated", "log10_prefactor_per_second_at_400_C": 13.2, "notes_on_the_results": {"doubts": ["Its saddle wasn't followed down to the reactants and the products.", "Its product has a MoOCl₄ with no bond to the face or the layer. Whether that would stay wasn't calculated.", "The search drew one of the face's own O atoms 2.4 Å up in the products, and the energies include that. No barrier to that was calculated.", "Other bonds changed too, or an inhibitor was pushed up, and the energies include that."]}}, "log10_rate_of_the_fastest_reaction_per_site_per_second": {"r²SCAN+rVV10": [-2.7, -3.0, -3.8], "rev-vdW-DF2": [-6.1, -5.6, -5.7], "optB88-vdW": [-3.0, -3.4, -3.8], "HSE06-D3(BJ)": [-3.1, -3.0, -3.5], "spread": [3.4, 2.6, 2.2]}, "other_reactions": [{"equation": "O–H* + MoCl₅ → O–MoCl₄* + HCl", "doubts": ["Some of these results are doubtful; see the notes after them."], "r²SCAN+rVV10": {"top_eV": 0.32, "reaction_energy_with_the_by_product_in_the_gas_eV": -0.33}, "notes_on_the_results": {"doubts": ["Its saddle wasn't followed down to the reactants and the products."]}}, {"equation": "O–[C₅H₁₀F₃Si]* + MoCl₅ → O–MoCl₄* + [C₅H₁₀F₃Si]Cl, where the inhibitor's group is in square brackets", "doubts": ["Some of these results are doubtful; see the notes after them."], "r²SCAN+rVV10": {"reaction_energy_with_the_by_product_in_the_gas_eV": -1.05}, "notes_on_the_results": {"doubts": ["Other bonds changed too, or an inhibitor was pushed up, and the energies include that."]}}]}}, "precursor_on_a_layer_with_one_molecule_missing": {"TiN(100)": "It wasn't calculated, since this layer isn't shown to stay at any of these temperatures, by any of the methods.", "Al₂O₃": {"note": "These take the layer as given, though r²SCAN+rVV10 doesn't show it to stay at 400 or 550 °C.", "cell": "1.11 nm², with 129 atoms in the slab and its layer, 1×1 k-points and a cutoff of 570 eV", "whole_molecule": {"held_by": "bonding of its Mo to the face's O and hydrogen bonding of its Cl to the face's H", "shortest_distances_Å": {"its Cl to the face's H": 2.3, "its Mo to the face's O": 2.06}, "height_of_its_Mo_above_the_undisturbed_layer's_highest_heavy_atom_Å": -1.5, "bader_charge_of_the_bound_molecule_e": -0.21, "binding_energy_eV": {"r²SCAN+rVV10": -2.17, "rev-vdW-DF2": -1.9, "optB88-vdW": -2.22, "HSE06-D3(BJ)": -2.26, "spread": "0.36 eV (17%)"}, "vibrations": "estimated", "desorption": {"log10_prefactor_per_second_at_400_C": 17.4, "log10_rate_constant_per_second": {"r²SCAN+rVV10": [-2.1, 2.2, 5.0], "rev-vdW-DF2": [0.4, 4.2, 6.6], "optB88-vdW": [-2.7, 1.8, 4.6], "HSE06-D3(BJ)": [-3.1, 1.5, 4.4], "spread": [3.5, 2.7, 2.2]}}}, "fastest_reaction_by_r²SCAN+rVV10_at_400_C": {"equation": "O–H* + MoCl₅ → O–MoCl₄* + HCl", "doubts": ["Some of these results are doubtful; see the notes after them."], "sort": "exchange of its Cl with the face's O–H", "lengths_at_its_top_Å": {"O–H, parting": 1.28, "H–Cl, forming": 1.5, "Mo–O, forming": 1.84}, "barrier_eV": {"r²SCAN+rVV10": 0.84, "rev-vdW-DF2": 0.82, "optB88-vdW": 0.86, "HSE06-D3(BJ)": 0.91, "spread": "0.09 eV (11%)"}, "top_eV": {"r²SCAN+rVV10": -1.32, "rev-vdW-DF2": -1.08, "optB88-vdW": -1.36, "HSE06-D3(BJ)": -1.36, "spread": "0.28 eV (21%)"}, "reaction_energy_with_the_by_product_in_the_gas_eV": {"r²SCAN+rVV10": -1.65, "rev-vdW-DF2": -1.41, "optB88-vdW": -1.64, "HSE06-D3(BJ)": -1.82, "spread": "0.41 eV (25%)"}, "desorption_barrier_of_the_by_product_eV": {"r²SCAN+rVV10": 0.4, "rev-vdW-DF2": 0.34, "optB88-vdW": 0.45, "HSE06-D3(BJ)": 0.4, "spread": "0.11 eV (27%)"}, "vibrations": "from the clean face and estimated", "log10_prefactor_per_second_at_400_C": 12.9, "notes_on_the_results": {"doubts": ["Other bonds changed too, or an inhibitor was pushed up, and the energies include that."]}}, "log10_rate_of_the_fastest_reaction_per_site_per_second": {"r²SCAN+rVV10": [4.1, 4.1, 4.0], "rev-vdW-DF2": [4.1, 4.1, 4.0], "optB88-vdW": [4.1, 4.1, 4.0], "HSE06-D3(BJ)": [4.1, 4.1, 4.0], "spread": [0.0, 0.0, 0.0]}, "other_reactions": [{"equation": "MoCl₅ → MoCl₄* + Cl*", "doubts": ["Some of these results are doubtful; see the notes after them."], "notes_on_the_results": {"doubts": ["Its top is a constrained structure, and no saddle.", "At 400 °C its product mostly falls back.", "No top was located before its product, and none is given. A constrained structure beyond that product stands in for one in its rates, which would be about the same without it.", "The search moved inhibitors by up to 3.0 Å across the face, and the energies include that. No barrier to those moves was calculated, so the layer may block more than this shows."]}}, {"equation": "O–[C₅H₁₀F₃Si]* + MoCl₅ → O–MoCl₄* + [C₅H₁₀F₃Si]Cl, where the inhibitor's group is in square brackets", "doubts": ["Some of these results are doubtful; see the notes after them."], "r²SCAN+rVV10": {"top_eV": 0.2, "reaction_energy_with_the_by_product_in_the_gas_eV": -0.95}, "notes_on_the_results": {"doubts": ["Other bonds changed too, or an inhibitor was pushed up, and the energies include that."]}}]}}, "comparison": {"about": "These are calculated steps on ideal slabs, and no forecast of whether or where a film grows, even where the methods agree. A rule that we built on such steps called 22 of 50 published cases of selective deposition rightly (44%), where always saying “no selectivity” gets 25. What follows comes from the same states as the rates above. The precursor's uptake is how often an empty site gains it for at least a second. Where the bound molecule stays that long, every collision is assumed to count, less any that a calculated saddle before that state turns back. Otherwise it's the collisions times the chance of its likeliest reaction that leaves its central atom there. It has a range where a product can fall back or carry that atom off, or where the whole molecule, if it ignored its neighbours, would fill most sites but leaves within a second, as the further step that uses that state up takes a second or no time. Where r²SCAN+rVV10 has a by-product leave within that second, its calculated exit is the further step, and gives no range. By our own criterion the inhibitor stays where a lone molecule takes the layer's form within 100 s at 100 Pa, and then can't return to the gas within a second. A form that loses an H to a metal, or an acidic one to a bare metallic nitride's N or a metal's adsorbed O (whose hop to the metal is assumed), stays instead unless it's over 0.2 eV uphill in free energy, with that H adsorbed or gone as H₂ at 0.1 Pa, and always where we lack the H's energy. The layer is then taken to be complete, unless heat removes one of its molecules, or takes one over the top of a scission on a metal (other than a β hydrogen's), within a second, which may only thin it, and the precursor then has no rate. Nor has it where a form that wouldn't last crosses such a top, or loses one of two fragments other than H, sooner than it returns to the gas. Otherwise, where no form stays the surface is taken to be clean, though a few molecules may still break there, and where only another form does, whose layer wasn't calculated, the precursor has no rate. A layer is full by our own cut-off on what a further molecule gains, and a missing molecule's site is as it was before the inhibitor came. Further bonds, cross-links and reactions of a molecule's leftover ligands are left out, and only a few sorts of loss were searched. A form that has given off a by-product is assumed not to return, though on a hydroxylated oxide it might, by taking a neighbouring OH's proton.", "the_inhibitor's_fate": {"TiN(100)": {"r²SCAN+rVV10": ["reacts too slowly to stay", "reacts too slowly to stay", "reacts too slowly to stay"], "rev-vdW-DF2": ["reacts too slowly to stay", "doesn't stay", "doesn't stay"], "optB88-vdW": ["reacts too slowly to stay", "reacts too slowly to stay", "doesn't stay"]}, "Al₂O₃": {"r²SCAN+rVV10": ["stays", "thins or decomposes", "thins or decomposes"], "rev-vdW-DF2": ["stays", "reacts too slowly to stay", "reacts too slowly to stay"], "optB88-vdW": ["stays", "stays", "thins or decomposes"], "HSE06-D3(BJ)": ["stays", "thins or decomposes", "reacts too slowly to stay"], "ωB97M-V": ["stays", "thins or decomposes", "thins or decomposes"]}}, "log10_of_the_precursor's_uptake_on_TiN(100)_over_that_on_Al₂O₃": {"without the inhibitor": {"r²SCAN+rVV10": [0.0, 0.0, 0.0], "rev-vdW-DF2": [0.0, 0.0, 0.0], "optB88-vdW": [0.0, 0.0, 0.0], "spread": [0.0, 0.0, 0.0]}}, "at_400_C": {"the inhibitor": "By r²SCAN+rVV10, on TiN(100) the inhibitor reacts too slowly to stay, and on Al₂O₃ it thins or decomposes. On TiN(100) the inhibitor would react in about 10^3.1 s, so a longer dose or a slightly lower barrier would leave some of it. On Al₂O₃ heat removes a better-held molecule of the layer in about 10^-1 s (C₅H₁₀F₃OSi* + H* → C₅H₁₁F₃OSi, +2.6 eV). What that leaves can differ from the calculated gap. By rev-vdW-DF2, on Al₂O₃ it reacts too slowly to stay. By optB88-vdW, on Al₂O₃ it stays.", "without the inhibitor": "By r²SCAN+rVV10, on TiN(100) the precursor binds by 6.6 eV and stays, and is assumed to be taken up at every collision, which is an upper limit, as any barrier on its way in is left out. On Al₂O₃ the precursor is taken up by reacting (O–H* + MoCl₅ → O–MoCl₄* + HCl), at about 10^4 s⁻¹. On Al₂O₃ part of that reaction's way has no calculated top, so the rate may be too high. Its calculated uptake is within tenfold on the two by all 3 methods. It's over 1 s⁻¹ on both by all 3 methods."}}}